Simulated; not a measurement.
{"formula": "NH4FeCl4", "space_group": "I4_1/a", "property": "band gap", "method": {"name": "HSE06, without phonons or spin–orbit coupling", "program": "dft", "known_error": "In our tests on 44 magnetic insulators of 3d metals, HSE06 missed the measured gap, mostly an edge of absorption, by 0.7 eV on average, and was usually too wide."}, "notes": ["Whether the gap is direct is judged in the zone of the magnetic cell, which is twice as large as the crystal's primitive cell and folds its bands.", "Excitations within a partly filled d shell can absorb light far below this gap.", "The remaining notes are on the crystal's structure and ground state.", "r²SCAN+U+rVV10 can choose the wrong magnetic order, or give one to a crystal that really has none."], "structure": {"origin_choice": 2, "cell": {"a": 6.77, "c": 15.27}, "sites": [["N", "4a", 0, 0.25, 0.125], ["H", "16f", 0.0349, 0.1319, 0.1641], ["Fe", "4b", 0, 0.25, 0.625], ["Cl", "16f", 0.1401, 0.485, 0.7045]], "relaxed_in": "r²SCAN+U+rVV10 (U = 2.5 eV on Fe)", "starting_structure": "a calculated one, made by putting other elements into a structure from the Materials Project or the Crystallography Open Database and relaxing it with the learned potential PET-OMat"}, "values": {"band_gap_eV": 3.64, "gap_type": "direct", "least_direct_gap_eV": 3.64, "sizes_of_the_largest_moments_within_atomic_spheres_μB": {"Fe": 3.96, "Cl": 0.14}}, "ground_state": {"method": "r²SCAN+U+rVV10", "program": "dft", "energy_above_hull_meV_per_atom": 0, "band_gap_eV": 2.75, "magnetic_order": "antiferromagnetic"}, "run_times": {"this_property": ["HSE06 single point with band energies (40 atoms, 12 k-points, bands at 6 k-points, spin-polarised): 90 s on 32 vCPUs (Intel Xeon)."]}}